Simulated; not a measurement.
{"formula": "NaRhO2", "space_group": "R-3m", "property": "point defect", "of": {"defect": "N on O's site"}, "method": {"name": "HSE06 supercell at one k-point, with the atoms held where r²SCAN left them after a search in PBEsol, and corrected for its size", "program": "VASP 6.6.1, with our DFT code for the band gap and the permittivities, and pydefect 0.10.1 for the correction"}, "notes": ["Charges from +1 to −1 were calculated, in a supercell of 80 atoms whose images lie 10.3 Å apart. There, at one mean-value k-point, away from Γ, VASP relaxed nine defect structures with PBEsol, and then, with r²SCAN, the best at each charge that the defect held. A relaxation stops, often at its first step in the second functional, once it is predicted to gain under 4 meV more in the first or 8 meV in the second, and that gain is counted. One that runs out of steps may have up to 50 meV left. The size correction (after Kumagai and Oba) uses a static permittivity of 6.0 to 11.0 by axis.", "Only the nearest neighbours are listed, so longer bonds may be left out.", "In such a compound of Rh, HSE06's gap may be too wide as well as too narrow, and the levels' depths err with it.", "The remaining notes are on the crystal's structure and ground state.", "In our tests on compounds of Rh, Ir, Pd, Pt or Au with oxygen or a halogen, the gap in r²SCAN was typically 30 to 50% narrower than HSE06's, which may itself be too wide."], "caution": "Some of these results are doubtful; see the notes after them.", "structure": {"cell": {"a": 3.116, "c": 15.318}, "sites": [["Na", "3a", 0, 0, 0], ["Rh", "3b", 0, 0, 0.5], ["O", "6c", 0, 0, 0.2337]], "relaxed_in": "r²SCAN", "starting_structure": "a measured one from the Crystallography Open Database"}, "values": {"host_band_gap_eV": 3.22, "stable_charges": null, "transition_levels": [{"charges": "+1/-1", "above_valence_band_eV": null, "below_conduction_band_eV": null}]}, "ground_state": {"method": "r²SCAN", "program": "our DFT code", "energy_above_hull_meV_per_atom": 0, "magnetic_order": "none"}, "notes_on_the_results": {"notes": ["VASP then ran HSE06 on two of the defect's structures and on the perfect cell, with the atoms held. Those are the states that were stable in r²SCAN or might become so, and the hybrid hasn't tested any other charge. The valence-band top is the perfect cell's highest level, moved by r²SCAN's step from its k-point to the true top, and the gap of 3.2 eV is HSE06's by our DFT code.", "As the Fermi level rises through the gap, the defect's charge seems to go from +1 to −1. (+1/−1) isn't settled: at a charge of 0, the search for a trapped hole found only one that has at most a quarter of its orbital on any one atom, and whose depth this method can't give. Such a carrier can still be a small polaron that one atom shares with its neighbours. By r²SCAN or r²SCAN+rVV10, with the self-interaction taken out, most that we examined had over two thirds of their orbital on seven atoms. Whatever that state's energy, the charges +1 and −1 cross 0.99 eV above the valence-band top and 2.22 eV below the conduction-band bottom, so the acceptor level is at least that deep. The charge of +1 may not be stable at all, since the state at a charge of 0 may lie lower.", "Counting from the valence-band top, the study from r²SCAN's energies, in the same gap, has (+1/−1) unsettled at 1.38 eV. Not all of that study's levels are settled.", "At a charge of −1, it has 3 Rh at 2.01 Å and 3 Na at 2.38 Å, where O had 3 Rh at 2.07 Å and 3 Na at 2.36 Å. At a charge of +1, it has 3 Rh at 1.92 Å, where O had 3 Rh at 2.07 Å and 3 Na at 2.36 Å (of which 3 Na are now 2.61 Å away), and lies 0.3 Å off the site.", "At a charge of +1, HSE06 leaves a force of 1.3 eV/Å, net of any in the perfect cell, on an atom, so that state might gain up to some tenths of an eV by relaxing."], "on_the_method": {"known_error": "Only two deep acceptors' levels were checked, which were 0.06 and 0.13 eV deeper than measured."}}, "run_times": {"this_property": ["Our DFT code, r²SCAN single point (4 atoms, 256 k-points): 4 s on 4 vCPUs (Intel Xeon).", "Our DFT code, HSE06 single point with band energies (4 atoms, 256 k-points, bands at 3 k-points): 19 s on 16 vCPUs (Intel Xeon).", "Our DFT code, r²SCAN single point with band energies (4 atoms, 500 k-points, bands at 4 k-points): 5 s on 4 vCPUs (Intel Xeon).", "Our DFT code, r²SCAN DFPT Γ-point phonons, permittivity and Born charges with their ground state (4 atoms, 432 k-points, further k-points of its own for the field's response): 22 s on 4 vCPUs (AMD EPYC).", "pydefect, finite-size charge corrections, 15 runs: 2 to 3 s each on 4 vCPUs, summing to 42 s.", "Its runs, timed or not, include those on the perfect crystal, and the semilocal search for the defect's structures."]}}